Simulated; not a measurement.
{"formula": "MoSe2", "space_group": "P6_3/mmc", "property": "electric field gradients and quadrupole couplings", "method": {"name": "r²SCAN+rVV10", "program": "dft", "known_error": "In our tests on 74 crystals, 83 quadrupole couplings of various elements lay typically 10% from the measured ones, and within 25% four times in five, though small ones can be far off."}, "notes": ["The gradients are for atoms at rest. Vzz is the tensor's principal value of largest size. A coupling is the size of eQVzz/h, for the isotope's tabulated quadrupole moment Q (Stone, IAEA, INDC(NDS)-0833, 2021)."], "caution": "The crystal's structure or ground state is in some doubt; see the notes after the results.", "values": {"sites": {"Mo": {"Vzz_1e21_V_per_m2": -7.15, "asymmetry": 0.0, "Vzz_axis": "along c", "isotope": "95Mo", "quadrupole_coupling_size_MHz": 3.8, "highest_NQR_line_MHz": 1.14}, "Se": {"Vzz_1e21_V_per_m2": -10.5, "asymmetry": 0.0}}}, "structure": {"cell": {"a": 3.305, "c": 13.092}, "sites": [["Mo", "2c", "1/3", "2/3", 0.25], ["Se", "4f", "1/3", "2/3", 0.6234]], "relaxed_in": "r²SCAN+rVV10", "starting_structure": "a calculated one from the Materials Project"}, "ground_state": {"method": "r²SCAN+rVV10", "program": "dft", "energy_above_hull_meV_per_atom": 0, "magnetic_order": "none"}, "notes_on_the_results": {"notes": ["By Löwdin's projections, Mo's d orbitals hold 5.24 electrons, and dxy + dx²−y² − (dxz + dyz)/2 − dz² is +0.01, with z along the axis of Vzz. These counts move charge from anions to cations, so they compare only between sites with like neighbours, and to about 0.03 electron. A positive imbalance makes Vzz more positive, but uneven p orbitals, which aren't counted, often outweigh it.", "The remaining notes are on the crystal's structure and ground state.", "At its size, the gap in r²SCAN+rVV10 is typically 20 to 40% too narrow, by our tests, and can be under half the real one."]}, "run_times": {"this_property": ["r²SCAN+rVV10 single point with electric field gradients (6 atoms, 363 k-points): 4 s on 4 vCPUs (AMD EPYC).", "r²SCAN+rVV10 single point (6 atoms, 363 k-points): 5 s on 4 vCPUs (AMD EPYC).", "Together these used 36 vCPU-seconds."]}}